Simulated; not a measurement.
{"formula": "V2C", "space_group": "Pbcn", "property": "relaxed structure and ground state", "method": {"name": "PBE0", "program": "dft", "in_general": "The crystal is relaxed with density functional theory in a plane-wave PAW code, using PBE0, a hybrid functional with a quarter of exact exchange, with spin. DFT starts from a learned potential's guess (PET-MAD or PET-OMat) where that lies near the starting structure, and from the starting structure too where the guess goes far. A few collinear magnetic orders are tried wherever a moment survives, and the relaxation keeps the starting symmetry unless such an order lowers it. All this is at 0 K, for perfectly ordered crystals, without zero-point energy, spin–orbit coupling, a Hubbard U or long-range dispersion forces. Here r²SCAN relaxes each crystal first and searches its magnetic orders. PBE0 then relaxes it again on a coarser k-mesh, and its energy is corrected to the usual mesh by the change that r²SCAN shows between the two. In HSE06, where we tested it, that leaves an error of about 2 meV per atom in an insulator, and up to 20 in a metal. Where both functionals give a crystal no moments and a gap of over 0.15 eV, and r²SCAN shows that the coarser mesh displaces its structure, that is corrected in the same way."}, "notes": ["PBE0 began from r²SCAN's result, and ran on a coarser k-mesh. Its energy is corrected to the usual mesh by the change that r²SCAN shows between the two, which in a metal leaves it uncertain by 5 to 20 meV per atom."], "values": {"volume_Å3_per_atom": 10.52, "density_g_per_cm3": 5.99, "formation_energy_eV_per_atom": -0.622, "band_gap_eV": 0.0, "magnetic_order": "none"}, "structure": {"cell": {"a": 4.44, "b": 5.764, "c": 4.931}, "sites": [["V", "8d", 0.2371, 0.1148, 0.0746], ["C", "4c", 0, 0.3767, 0.25]], "relaxed_in": "PBE0", "starting_structure": "a measured one from the Crystallography Open Database", "before_relaxation": {"space_group": "Pbcn", "cell": {"a": 4.567, "b": 5.744, "c": 5.026}, "sites": [["V", "8d", 0.247, 0.132, 0.079], ["C", "4c", 0, 0.38, 0.25]]}}, "measured": ["Measured at an unlisted temperature: a = 4.567 Å, b = 5.744 Å and c = 5.026 Å (Dopovidi Akademii Nauk Ukrains'koi RSR, Seriya A: Fiziko-Matematichni Ta Tekhnichni Nauki 41, 387, 1979; COD 1533881). The relaxed volume is 4.3% smaller. In the measured cell, the relaxed fractional coordinates put every atom within 0.12 Å of its measured place."], "notes_on_the_results": {"notes": ["Relaxed V₂C: space group Pbcn, 12 atoms in the primitive cell, 10.52 Å³ per atom, 5.99 g/cm³", "Neighbours: V has 3 C (1 at 1.98, 1 at 2.00 and 1 at 2.03 Å) and 12 V at 2.59 to 2.92 Å. C has 6 V (2 at 1.98, 2 at 2.00 and 2 at 2.03 Å) [CV₆ octahedron, angles 84 to 93°].", "Formation energy: −0.622 eV per atom, from bcc V (space group Im-3m, ferromagnetic in the lowest state that our search found in PBE0, unlike the real metal) and graphite (space group P6_3/mmc).", "Magnetism: no moments. No lower state with moments came from a search in r²SCAN, or from a start with high spins in PBE0.", "r²SCAN had relaxed the crystal to 10.79 Å³ per atom.", "Band gap (PBE0): none, so it is a metal."]}, "run_times": {"this_calculation": ["r²SCAN single point, 11 runs (12 atoms): from 5 s (108 k-points) to 41 s (252 k-points, spin-polarised, light settings) on 4 vCPUs, summing to 4.2 min.", "r²SCAN single point, 2 runs (12 atoms, 252 k-points, spin-polarised, light settings): 8 to 9 s each on 16 vCPUs (Intel Xeon).", "r²SCAN relaxation (12 atoms, 300 k-points, 7 steps): 12 s on 16 vCPUs (Intel Xeon).", "PBE0 single point, 3 runs (12 atoms, 108 k-points): from 87 s to 8.9 min (spin-polarised) on 16 vCPUs (AMD EPYC), summing to 13 min.", "PBE0 relaxation (12 atoms, 108 k-points, 7 steps): 5.1 min on 16 vCPUs (AMD EPYC).", "Together these used 5.3 vCPU-hours."]}}